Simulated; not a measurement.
{"formula": "Ba4Pt3Ag", "space_group": "Pmm2", "property": "plasma frequency and Fermi velocity", "method": {"name": "r²SCAN", "program": "The DFT code and BoltzTraP2 26.3.1", "known_error": "In our tests on 28 metals, its plasma frequencies missed the measured ones by 13% in the median and were mostly too high, most of all in the magnets Fe and FeSn, at 1.7 and 2.6 times the measured."}, "notes": ["BoltzTraP2 interpolated the bands from 158 irreducible k-points. The sums over the Fermi surface are at 300 K, without spin–orbit coupling. The plasma frequency is Drude's, unscreened. All electrons are taken to have one mean free path λ, which isn't calculated. Correlations that make electrons heavier are left out."], "structure": {"cell": {"a": 4.401, "b": 4.77, "c": 11.787}, "sites": [["Ba", "1a", 0, 0, 0], ["Ba", "1b", 0, 0.5, 0.2918], ["Ba", "1c", 0.5, 0, 0.5064], ["Ba", "1d", 0.5, 0.5, 0.766], ["Pt", "1a", 0, 0, 0.7205], ["Pt", "1b", 0, 0.5, 0.5619], ["Pt", "1c", 0.5, 0, 0.2126], ["Ag", "1d", 0.5, 0.5, 0.0785]], "relaxed_in": "r²SCAN", "starting_structure": "a calculated one from the Alexandria database"}, "values": {"plasma_frequency_eV": 2.96, "rms_fermi_velocity_1e5_m_per_s": 5.88, "resistivity_times_mean_free_path_1e-16_ohm_m2": 34.3, "lowest_plasma_frequency_eV": 2.44, "highest_plasma_frequency_eV": 3.38, "resistivity_times_mean_free_path_along_best_axis_1e-16_ohm_m2": 28.0, "resistivity_times_mean_free_path_along_worst_axis_1e-16_ohm_m2": 45.2}, "ground_state": {"method": "r²SCAN", "program": "dft", "energy_above_hull_meV_per_atom": 31, "magnetic_order": "none"}, "notes_on_the_results": {"notes": ["The plasma frequency is 3.38 eV along b, 3.00 along a and 2.44 along c, with a root mean square of 2.96. On their own k-mesh, these sums have 0.30 states per eV and atom at the Fermi level.", "The resistivity times λ is 28.0 × 10⁻¹⁶ Ω m² along b, 33.7 along a and 45.2 along c, with a harmonic mean of 34.3."]}, "run_times": {"this_property": ["r²SCAN single point with band energies (8 atoms, 192 k-points, bands at 64 k-points): 39 s on 4 vCPUs (AMD EPYC).", "r²SCAN single point with band energies, 2 runs (8 atoms, 192 k-points): 15 s (bands at 158 k-points) and 23 s (bands at 320 k-points) on 16 vCPUs (AMD EPYC).", "BoltzTraP2, band interpolation and Boltzmann transport, 2 runs (8 atoms, 5 bands): 3 s (158 irreducible k-points) and 4 s (64 irreducible k-points) on 4 vCPUs (Intel Xeon).", "Together these used 13 vCPU-minutes."]}}